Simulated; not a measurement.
{"formula": "CsAg2CeCl6", "space_group": "R-3", "property": "effective masses", "method": {"name": "r²SCAN+U without spin–orbit coupling or phonons, as the bare bands' conductivity masses, averaged over each edge's carriers at 300 K", "program": "The DFT code and BoltzTraP2 26.3.1"}, "notes": ["A carrier's mass is the harmonic mean over directions.", "The distance to the next band is the least at one k-point, among the states within 0.1 eV of the edge.", "A density-of-states mass is that of one band with both spins which would hold as many carriers.", "The moments are held in their order, which a real crystal may have lost at 300 K. Another order, even of nearly the same energy, can halve or double a heavy mass.", "Values are capped at 50 mₑ. A heavier mass is only rough, and the interpolation's noise can make it far too light.", "These masses can depend strongly on the U, and with the same U two codes differed by a quarter in one of our tests. Real carriers in such a crystal may hop as small polarons, which are left out.", "Coordinates of k are in the reciprocal axes of the conventional cell.", "The remaining notes are on the crystal's structure and ground state.", "In our tests on UO₂, CeO₂ and CeF₃, the gap in r²SCAN+U was about 1 to 3 eV too narrow (against the measured gaps in Chen and Kaltsoyannis, J. Phys. Chem. C 126, 11426, 2022; Lukens et al., Chemical Science, 2023; and Itoh et al., Journal of Luminescence, 2009).", "r²SCAN+U can choose the wrong magnetic order, or give one to a crystal that really has none."], "caution": "Some of these results are doubtful; see the notes after them.", "values": {"electron_mass_mₑ": "over 50", "electron_masses_by_direction_mₑ": {"in the ab plane": "over 50", "along c": "over 50"}, "electron_density_of_states_mass_mₑ": 34, "effective_density_of_conduction_states_at_300_K_per_cm3": 5e+21, "conduction_bottom_at": "zone-boundary point k = (0.5, 0, 0.5)", "distance_to_the_next_conduction_band_of_its_spin_eV": 0.0, "distance_to_the_conduction_bottom_of_the_other_spin_eV": 0.83, "hole_mass_mₑ": "over 50", "hole_masses_by_direction_mₑ": {"in the ab plane": "over 50", "along c": "over 50"}, "hole_density_of_states_mass_mₑ": 23, "effective_density_of_valence_states_at_300_K_per_cm3": 2.7e+21, "valence_top_at": "zone-boundary point k = (0.5, 0, 0.5)", "distance_to_the_next_valence_band_of_its_spin_eV": 0.81, "distance_to_the_valence_top_of_the_other_spin_eV": 0.81}, "structure": {"cell": {"a": 6.907, "c": 25.223}, "sites": [["Cs", "3a", 0, 0, 0], ["Ag", "6c", 0, 0, 0.1694], ["Ce", "3b", 0, 0, 0.5], ["Cl", "18f", -0.0021, 0.3319, 0.4382]], "relaxed_in": "r²SCAN+U (U = 1 eV on Ce)", "starting_structure": "a calculated one from the Alexandria database"}, "ground_state": {"method": "r²SCAN+U", "program": "dft", "energy_above_hull_meV_per_atom": 32, "magnetic_order": "ferromagnetic", "kind_of_order_is_decided_in_this_method": false}, "notes_on_the_results": {"notes": ["Electrons, whose edge lies at the zone-boundary point k = (0.5, 0, 0.5): 400 mₑ in the ab plane and 1100 along c, with a harmonic mean of 510. Their density-of-states mass, that of one band with both spins which would hold as many carriers as all their valleys do, is 34.0 mₑ. At the edge's own wavevector, the next band of its spin lies 0.02 eV higher. Among the states within 0.1 eV of the edge, that vertical distance falls to zero. The other spin's edge lies about 0.83 eV higher.", "Holes, whose edge lies at the zone-boundary point k = (0.5, 0, 0.5): 9900 mₑ in the ab plane and over 100000 along c, with a harmonic mean of 15000. Their density-of-states mass, that of one band with both spins which would hold as many carriers as all their valleys do, is 22.9 mₑ. At the edge's own wavevector, the next band of its spin lies 0.87 eV lower. Among the states within 0.1 eV of the edge, that vertical distance falls to about 0.81 eV. The other spin's edge lies about 0.81 eV lower.", "HSE06 puts the conduction bottom at Γ, so the electrons' masses may differ from these.", "HSE06 puts the valence top at Γ, so the holes' masses may differ from these.", "The gap of these bands, 2.18 eV, is well under HSE06's, 4.52, so their edges may be other states than the real ones, or have other shapes.", "The conduction band may be cerium's 4f, which r²SCAN misplaces.", "A check of the slopes at some points suggests that the interpolation makes the electrons about 10% too heavy.", "The remaining notes are on the crystal's structure and ground state.", "The crystal's relaxation moved far from the starting structure.", "The magnetic order is undecided, since the lowest states are too close to rank with confidence."], "on_the_method": {"known_error": "We have no test on magnets or on bands as narrow as its electrons' and holes', whose masses depend strongly on the functional and the U, and whose real carriers often hop as small polarons."}}, "run_times": {"this_property": ["r²SCAN+U single point with band energies, 5 runs (10 atoms, 128 k-points, spin-polarised): from 10 s (bands at 1 k-point) to 43 s (bands at 320 k-points) on 16 vCPUs, summing to 1.9 min.", "BoltzTraP2, band interpolation and Boltzmann transport (10 atoms, 4 bands, 35 irreducible k-points): 3 s on 4 vCPUs (Intel Xeon).", "Together these used 31 vCPU-minutes."]}}